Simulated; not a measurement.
{"formula": "Pd2CuAu3In3", "space_group": "P-62m", "property": "plasma frequency and Fermi velocity", "method": {"name": "r²SCAN", "program": "The DFT code and BoltzTraP2 26.3.1", "known_error": "In our tests on 28 metals, its plasma frequencies missed the measured ones by 13% in the median and were mostly too high, most of all in the magnets Fe and FeSn, at 1.7 and 2.6 times the measured."}, "notes": ["BoltzTraP2 interpolated the bands from 1891 irreducible k-points. The sums over the Fermi surface are at 300 K, without spin–orbit coupling. The plasma frequency is Drude's, unscreened. All electrons are taken to have one mean free path λ, which isn't calculated. Correlations that make electrons heavier are left out."], "structure": {"cell": {"a": 7.708, "c": 3.048}, "sites": [["Pd", "2c", "1/3", "2/3", 0], ["Cu", "1b", 0, 0, 0.5], ["Au", "3f", 0.2774, 0, 0], ["In", "3g", 0.6218, 0, 0.5]], "relaxed_in": "r²SCAN", "starting_structure": "a calculated one from the Alexandria database"}, "values": {"plasma_frequency_eV": 6.34, "rms_fermi_velocity_1e5_m_per_s": 10.0, "resistivity_times_mean_free_path_1e-16_ohm_m2": 12.7, "lowest_plasma_frequency_eV": 6.05, "highest_plasma_frequency_eV": 6.47, "resistivity_times_mean_free_path_along_best_axis_1e-16_ohm_m2": 12.7, "resistivity_times_mean_free_path_along_worst_axis_1e-16_ohm_m2": 12.7}, "ground_state": {"method": "r²SCAN", "program": "dft", "energy_above_hull_meV_per_atom": 77, "magnetic_order": "none"}, "notes_on_the_results": {"notes": ["The plasma frequency is 6.47 eV in the ab plane and 6.05 along c, with a root mean square of 6.34. On their own k-mesh, these sums have 0.27 states per eV and atom at the Fermi level."]}, "run_times": {"this_property": ["r²SCAN single point with band energies, 2 runs (9 atoms, 325 k-points): 15 s (bands at 56 k-points) and 37 s (bands at 132 k-points) on 4 vCPUs (AMD EPYC).", "r²SCAN single point with band energies, 8 runs (9 atoms, 325 k-points): from 19 s (bands at 304 k-points) to 33 s (bands at 946 k-points) on 16 vCPUs (AMD EPYC), summing to 3.4 min.", "BoltzTraP2, band interpolation and Boltzmann transport, 5 runs (9 atoms, 6 bands): from 10 s (56 irreducible k-points) to 36 s (1,891 irreducible k-points) on 4 vCPUs (AMD EPYC), summing to 80 s.", "Together these used 63 vCPU-minutes."]}}